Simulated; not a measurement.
{"formula": "MnAmOTe2", "space_group": "C2/m", "property": "electric field gradients and quadrupole couplings", "method": {"name": "r²SCAN", "program": "dft", "known_error": "In our tests on 74 crystals, none a known magnet or with a U, 83 quadrupole couplings lay typically 10% from the measured ones, but small ones can be far off, and in four salts with nearly degenerate d orbitals Fe's Mössbauer splittings were mostly 1.6 to 3 times too large."}, "notes": ["The gradients are for atoms at rest. Vzz is the tensor's principal value of largest size. A coupling is the size of eQVzz/h, for the isotope's tabulated quadrupole moment Q (Stone, IAEA, INDC(NDS)-0833, 2021). A site's number counts its element's sites in the structure's order.", "Spin–orbit coupling is left out, which can move the gradients at and beside Am and Te. In our tests it moved some heavy elements' by next to nothing, and Bi's in Bi₂Se₃ by over half.", "The gradients are those of the magnetic state, whose order, uneven filling of the orbitals or slight distortion can give a site a gradient or an asymmetry that the structure's symmetry forbids. Where it makes a site's atoms differ, the largest is given. An NQR line leaves out the hyperfine field of that order, which would split it.", "The remaining notes are on the crystal's structure and ground state.", "Nearly all the compounds of Am from which the hull is built are copies of like elements' compounds, so a missing competing phase is likelier than usual.", "A partly filled 5f shell has several states in r²SCAN, and a calculation can end in one that is up to 0.1 eV per atom above the lowest, with another gap and another ranking of the magnetic orders. In our tests, r²SCAN's volumes for metals with moments on americium ran from 4 to 15% too large. In our tests against measurement, r²SCAN bound trivalent americium too weakly, by about 0.8 eV for each Am atom, and tetravalent by 0.4. So it can make americium divalent where it really isn't.", "The ground state's moments on americium are the spins alone, without the orbital moments that spin–orbit coupling brings. In trivalent americium, the usual kind, the orbital moment cancels the spin, so americium may really have no moment.", "DFT can miss strong correlation in the 5f bands of americium, so the real states at the Fermi level may be quite different.", "r²SCAN can give a metal moments that are too large, or that the real one lacks, and can choose the wrong order."], "caution": "Some of these results are doubtful; see the notes after them.", "values": {"sites": {"Mn1": {"Vzz_1e21_V_per_m2": 2.11, "asymmetry": 0.37, "Vzz_axis": "towards a neighbouring Te", "isotope": "55Mn", "quadrupole_coupling_size_MHz": 16.9, "highest_NQR_line_MHz": 4.93}, "Mn2": {"Vzz_1e21_V_per_m2": -6.43, "asymmetry": 0.18, "Vzz_axis": "towards a neighbouring O", "isotope": "55Mn", "quadrupole_coupling_size_MHz": 51.3, "highest_NQR_line_MHz": 15.3}, "Am": {"Vzz_1e21_V_per_m2": null}, "O": {"Vzz_1e21_V_per_m2": 3.12, "asymmetry": 0.14, "isotope": "17O", "quadrupole_coupling_size_MHz": 1.93, "highest_NQR_line_MHz": 0.577}, "Te1": {"Vzz_1e21_V_per_m2": 14.4, "asymmetry": 0.78}, "Te2": {"Vzz_1e21_V_per_m2": -21.5, "asymmetry": 0.54}}}, "structure": {"cell": {"a": 12.027, "b": 4.026, "c": 9.255, "beta": 91.71}, "sites": [["Mn", "2a", 0, 0, 0], ["Mn", "2d", 0, 0.5, 0.5], ["Am", "4i", 0.2235, 0, 0.3381], ["O", "4i", 0.3387, 0, 0.55], ["Te", "4i", 0.056, 0, 0.7101], ["Te", "4i", 0.3528, 0, 0.9512]], "relaxed_in": "r²SCAN", "starting_structure": "a guess, made by putting other elements into another crystal's structure, with its cell estimated from like compounds, by learned potentials and a fit to DFT's volumes"}, "ground_state": {"method": "r²SCAN", "program": "dft", "energy_above_hull_meV_per_atom": 55, "magnetic_order": "ferromagnetic"}, "notes_on_the_results": {"notes": ["In 10²¹ V/m², Vzz comes out as +28.2 (asymmetry 0.79) at Am. That isn't given as a value, since the f shell may be partly filled, and this calculation can't be relied on for which of its orbitals are filled.", "By Löwdin's projections, Mn1's d orbitals hold 5.50 electrons, and dxy + dx²−y² − (dxz + dyz)/2 − dz² is +0.07, with z along the axis of Vzz; Mn2's d orbitals hold 5.30 electrons, and dxy + dx²−y² − (dxz + dyz)/2 − dz² is +0.13, with z along the axis of Vzz. These counts move charge from anions to cations, so they compare only between sites with like neighbours, and to about 0.03 electron. A positive imbalance makes Vzz more positive, but uneven p orbitals, which aren't counted, often outweigh it.", "At O, Te1 and Te2, a coarser mesh of k-points may change the gradient by up to a quarter, or by 0.04 × 10²¹ V/m² where it is small.", "The remaining notes are on the crystal's structure and ground state.", "Spin–orbit coupling takes the ground state's density of states at the Fermi level from 0.71 to 0.93 per eV per atom. So large a change may come from a sharp peak, and is then unreliable."]}, "run_times": {"this_property": ["r²SCAN single point with electric field gradients, 2 runs (10 atoms, spin-polarised): 3.0 min (864 k-points) and 5.1 min (1,764 k-points) on 16 vCPUs (Intel Xeon).", "r²SCAN single point (10 atoms, 384 k-points, spin-polarised): 78 s on 16 vCPUs (Intel Xeon).", "Together these used 2.5 vCPU-hours."]}}